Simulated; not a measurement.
{"formula": "Y3Al3Si", "space_group": "Imm2", "property": "magnetic ground state among collinear orders", "method": {"name": "r²SCAN", "program": "dft", "known_error": "On metals with no moment on V to Ni or in an f shell in our tests, it told rightly whether a magnet has a net moment or is an antiferromagnet in 4 of 7, gave moments to 7 of 18 that have no magnetic order, and made weak magnets' moments several times too large. Its competing phases and elements may have used any of our builds. Put on one zero, their energies agreed within 0.13 meV per atom in nine of ten, but about one magnetic run in fifty ended in another state."}, "notes": ["The moments are spins alone, and a site's is that within a sphere whose radius is about 0.4 of its atom's shortest bond.", "A label such as Y1 counts that element's sites, in the structure's order."], "caution": "Some of these results are doubtful; see the notes after them.", "structure": {"cell": {"a": 4.166, "b": 4.207, "c": 18.487}, "sites": [["Y", "2a", 0, 0, 0], ["Y", "2a", 0, 0, 0.3713], ["Y", "2b", 0, 0.5, 0.6807], ["Al", "2a", 0, 0, 0.5429], ["Al", "2a", 0, 0, 0.8258], ["Al", "2b", 0, 0.5, 0.2481], ["Si", "2b", 0, 0.5, 0.1175]], "relaxed_in": "r²SCAN", "starting_structure": "a calculated one from the Alexandria database"}, "values": {"magnetic_order": "antiferromagnetic", "kind_of_order_is_decided_in_this_method": true, "net_moment_μB_per_formula_unit": 0.0, "site_moments_μB": {"Y1": [0.13, -0.13], "Y2": [0.13, -0.13], "Al1": [0.01, -0.01], "Al2": [0.01, -0.01]}, "list_of_orders": [{"order": "the ground state's order (spins opposed in all of the Y1–Y2 pairs at 6.86 Å)", "energy_meV_per_magnetic_atom": -5.4}, {"order": "parallel spins", "energy_meV_per_magnetic_atom": 0}]}, "ground_state": {"method": "r²SCAN", "program": "dft", "energy_above_hull_meV_per_atom": 87}, "notes_on_the_results": {"notes": ["By their coarse meshes of k-points, the list's energies can be several meV off.", "Spins are parallel out to 5.92 Å, and opposed in all of the Y1–Y2 pairs at 6.86 Å and in none at 7.01 Å. Each spin is spread over several atoms or lies between them. The spin density's absolute value adds up to 0.88 μB per formula unit, and the moments within atomic spheres, without their signs, to 0.29. The state that counts as parallel spins has a net moment of 0.76 μB per formula unit. DFT often gives a metal weak moments that the real one lacks, so this one's may not be real.", "This is the lowest state found from 11 collinear starts. The list's distances and energies, per magnetic atom, are from rougher runs with fewer k-points, on the structure relaxed from parallel spins. With the full k-points, and relaxed only where that promised a gain, this state lies 2.2 meV per magnetic atom below parallel spins. Relaxing this order promised next to no gain, so its structure is the one to which the parallel start relaxed. Most of the moment lies outside the spheres of the atoms that count as magnetic, so these energies aren't couplings between those atoms' spins. The list leaves out the starts that lost their opposed spins, or that were compared only on other k-points. The atoms that count as magnetic here are 2/3 of the Y."]}}